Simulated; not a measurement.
{"formula": "WO3", "space_group": "P2_1/c", "property": "elastic stiffness", "method": {"name": "r²SCAN, from the stresses under strains of about 1% with the atoms relaxed, at 0 K", "program": "dft", "known_error": "In our tests of r²SCAN on semiconductors and insulators without moments, the bulk modulus was typically 6% from the measured one (167 crystals), and the shear modulus 4%, mostly too high (57)."}, "notes": ["The constants are the independent ones, in Voigt's notation, with x along a and y in the plane of a and b.", "The first three moduli are a polycrystal's, as Hill's means of Reuss's and Voigt's bounds, and they give the sound speeds and the Debye temperature. The hydrostatic bulk modulus is a single crystal's, in the limit of zero pressure. The minimum conductivity is Cahill's estimate of what vibrations alone would carry in the same solid fully disordered, at high temperature, and isn't the crystal's.", "An elastically stable crystal can still have unstable vibrations.", "The values leave out spin–orbit coupling.", "The remaining notes are on the crystal's structure and ground state.", "The gap in r²SCAN is typically 20 to 30% too narrow, by our tests."], "caution": "Some of these results are doubtful; see the notes after them.", "structure": {"cell": {"a": 5.285, "b": 5.193, "c": 7.741, "beta": 91.37}, "sites": [["W", "4e", 0.2458, 0.2351, 0.2139], ["O", "4e", 0.0394, 0.5371, 0.2827], ["O", "4e", 0.2482, 0.1848, 0.4941], ["O", "4e", 0.4688, 0.5314, 0.7173]], "relaxed_in": "r²SCAN", "starting_structure": "a calculated one from the Materials Project"}, "values": {"bulk_modulus_GPa": 46.6, "shear_modulus_GPa": 48.3, "young_modulus_GPa": 108, "poisson_ratio": 0.12, "elastically_stable": true, "elastic_constants_GPa": {"C11": 167, "C12": 7.0, "C13": 52.2, "C22": 93.4, "C23": 6.7, "C33": 93.2, "C44": 52.5, "C55": 58.0, "C66": 48.9, "C15": -28.3, "C25": -25.1, "C35": -13.6, "C46": 2.7}, "density_g_per_cm3": 7.25, "hydrostatic_bulk_modulus_GPa": 39.3, "bulk_modulus_bounds_GPa": [39.3, 53.9], "shear_modulus_bounds_GPa": [45.5, 51.1], "universal_anisotropy_index": 0.98, "bulk_over_shear_modulus": 0.97, "young_moduli_along_x_y_z_GPa": [130, 82.3, 76.4], "linear_compressibilities_along_x_y_z_per_TPa": [4.33, 12.3, 8.81], "longitudinal_sound_speed_km_per_s": 3.91, "transverse_sound_speed_km_per_s": 2.58, "mean_sound_speed_km_per_s": 2.83, "debye_temperature_K": 355, "minimum_lattice_thermal_conductivity_W_per_m_K": 0.9}, "measured": ["Measured on WO3 (phase not stated): Debye temperature 380 K (1 to 55 K, calorimetric, heat capacity).", "Measured on WO3 (triclinic, P-1): density 7.16 g/cm³."], "ground_state": {"method": "r²SCAN", "program": "dft", "energy_above_hull_meV_per_atom": 0, "magnetic_order": "none"}, "notes_on_the_results": {"notes": ["The crystal is so anisotropic that its polycrystal's bulk modulus, and what follows from that, is only a rough guide."]}, "run_times": {"this_property": ["r²SCAN relaxation in a fixed cell for the elastic constants, 9 runs (16 atoms, 90 k-points): from 11 s (2 steps) to 57 s (8 steps) on 16 vCPUs, summing to 6.4 min."]}}